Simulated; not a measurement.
{"formula": "Sr4Ag2Au5", "space_group": "P2/m", "property": "Bader charges", "method": {"name": "r²SCAN, with Bader's analysis of the density", "program": "our DFT code", "known_error": "In our tests on over 100 crystals, our DFT code's and VASP's mean charges of an element differed by 0.01 e in the median, and by about 0.3 e at most, in perchlorates, where our DFT code's match a calculation with all the electrons."}, "notes": ["Sites are numbered by element in the order of the structure's list, and are given only where an element's atoms differ by 0.05 e or more.", "A Bader charge is not an oxidation state: in a salt it's usually smaller, and in an alloy it also counts how the atoms share the space.", "Our own script averages the atoms' charges, and gives any maximum of the density on a bond between two like atoms of a non-metal or metalloid to those atoms.", "Electrons between the atoms, as in an electride, count as an atom's unless the density has a maximum there.", "The values leave out spin–orbit coupling."], "values": {"mean_charges_e": {"Sr": 1.43, "Ag": -0.54, "Au": -0.92}, "charges_of_unlike_sites_e": {"Au1": -0.79, "Au2": -0.97, "Au3": -0.95}, "mean_basin_volumes_Å3": {"Sr": 19.4, "Ag": 27.2, "Au": 31.9}}, "structure": {"cell": {"a": 7.765, "b": 4.181, "c": 8.997, "beta": 92.21}, "sites": [["Sr", "2m", 0.2297, 0, 0.3641], ["Sr", "2m", 0.2671, 0, 0.8679], ["Ag", "2n", 0.4303, 0.5, 0.6321], ["Au", "1b", 0, 0.5, 0], ["Au", "2n", 0.0806, 0.5, 0.6416], ["Au", "2n", 0.3646, 0.5, 0.115]], "relaxed_in": "r²SCAN", "starting_structure": "a calculated one from the Alexandria database"}, "ground_state": {"method": "r²SCAN", "program": "our DFT code", "energy_above_hull_meV_per_atom": 57, "magnetic_order": "none"}, "run_times": {"this_property": ["Our DFT code, r²SCAN single point with Bader charges (11 atoms, 320 k-points): 16 s on 16 vCPUs (AMD EPYC)."]}}